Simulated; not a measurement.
{"material": "amorphous SiO₂/largely crystalline HfO₂ with an oxide layer of 75% Ge and 25% Mg", "family": "dipole layers between amorphous silica and largely crystalline hafnia", "design": {"dopant": "Mg", "codopant": "Ge", "share": 75}, "added_cations_1e14_per_cm2": {"Ge": 5.44, "Mg": 1.81}, "method": "Learned potentials made this structure. NEP89 quenched the two films, and PET-MAD relaxed them, and then, with every mass set to 25 u, melted the middle of the stack at 5000 K, held it at 3200 K for 4.5 ps, cooled it to 1400 K in 9 ps and then to 100 K, and relaxed it. r²SCAN at 500 eV (PAW, Γ point, dipole correction) then relaxed it for up to 12 steps, towards 0.12 eV/Å. Atoms tagged 0 stayed where the potentials put them, and those tagged 2 moved as one body. The undoped stacks' and crystalline oxides' values were calculated beforehand in the DFT code, with the same PAW files. A threshold shift is the vacuum step of a blank, which is the same stack with a layer of HfO₂, less this stack's.", "check_against_measurements": "This method missed its check: for six elements, differences between mean shifts were 0.32 V off, where 0.25 was allowed and predicting no change gives 0.44. That supports a large change's direction, and not its size. The other quantities are unchecked. No measured shift was compared for Ge.", "limits": "There is no silicon channel, gate metal or fixed charge, and the layer was put at the interface by hand. The potentials have no explicit long-range electrostatics. PET-MAD's energies favour large dipoles more than r²SCAN's do, so it probably exaggerates differences between layers. The slab's free faces can set its gap. The melt's height is fixed by an assumed volume for each oxide, which the added thickness mostly repeats.", "note": "This is one small glass. Its step scatters from glass to glass by 0.6 to 1.2 V, depending on the layer, so only the mean of many is a prediction. A state's shares are as the DFT code divides it among the atoms, and another division would give other shares.", "zero_of_the_shifts": "The blank only adds HfO₂ to HfO₂, which should shift nothing, yet its vacuum step lies 0.26 ± 0.05 V from that of the stack with no layer, for an unknown cause. So the zero of these shifts is unsure by about that much, and those from the blank were mostly more negative than the measured ones. This layer's mean shift is negative from the blank and positive from the stack with no layer, so the calculation doesn't show which way it moves a threshold.", "threshold_shift_of_all_cells_V": {"mean": -0.193, "standard_error": 0.07, "cells": 127, "mean_from_the_stack_with_no_layer": 0.063}, "r2SCAN": {"vacuum_step_hafnia_less_silica_eV": -1.999, "slab_gap_eV": 3.814, "highest_filled_state_shares": {"Si": 0.01, "O": 0.95, "Hf": 0.0, "Ge": 0.03, "Mg": 0.01}, "lowest_empty_state_shares": {"Si": 0.0, "O": 0.4, "Hf": 0.6, "Ge": 0.0, "Mg": 0.0}, "threshold_shift_V": 0.305, "largest_force_left_eV_per_angstrom": 0.093, "dopants": {"Ge": {"effective_coordination_number": 4.13, "oxygen_bond_angstrom": 1.767, "share_of_its_oxygens_on_Si": 0.52, "share_of_its_oxygens_on_Hf": 0.3}, "Mg": {"effective_coordination_number": 4.24, "oxygen_bond_angstrom": 1.976, "share_of_its_oxygens_on_Si": 0.22, "share_of_its_oxygens_on_Hf": 0.44}}, "Si_O_Si_bridges": 42, "oxygens_on_one_Si": 12, "O_O_bonds": 0}, "structure_from_the_learned_potentials": {"cell_angstrom": [10.5, 10.5, 29.0], "elements": "Si O O O O O Si O O O O O Si Si O Si O O O Si O O O Si O Si Si Si O O Si Si O Si Si Si O O O Si Si O Si O O Si O O O O O Si O Si O O O O Si O Si O Si O O O O O O O O O O O O O O O Hf Hf O O O O O Hf Hf Hf Hf O O O O O O O Hf O Hf Hf O Hf O Hf Hf O O O O O Hf O O O O O O Hf O O O Hf O O Hf Hf O Hf O O Hf O Hf Hf O Hf O O O O O O Hf Hf O O O Ge O O O O Ge O O O Mg O O Ge O Ge Ge Ge O Mg", "tags": "1101111100111111100001001000011101100010000010000010101010100010111001111112221212212121112122112122222122211121121221121211111222122122111222111111111111111111111111", "positions_angstrom": [[9.734, 2.515, 11.524], [4.438, 9.364, 13.837], [5.498, 1.942, 7.82], [8.93, 9.058, 12.519], [8.906, 1.406, 12.317], [3.626, 8.205, 9.786], [2.647, 6.951, 9.438], [2.452, 5.429, 16.385], [8.62, 5.064, 6.72], [3.021, 6.167, 8.026], [1.172, 3.34, 14.906], [8.97, 3.904, 11.15], [5.028, 8.648, 10.481], [5.745, 3.672, 12.064], [3.808, 6.468, 13.363], [3.912, 0.392, 13.973], [6.568, 4.839, 11.314], [2.45, 4.68, 5.817], [6.457, 4.384, 8.049], [3.416, 8.642, 6.281], [3.221, 0.674, 7.46], [8.194, 5.737, 9.334], [1.993, 8.897, 7.077], [6.089, 3.212, 6.998], [10.218, 5.489, 16.266], [8.752, 9.887, 7.342], [2.376, 6.126, 6.512], [6.188, 8.374, 7.832], [5.011, 3.895, 5.994], [3.668, 1.59, 9.91], [3.149, 5.451, 12.232], [4.64, 1.191, 11.144], [9.232, 0.253, 6.043], [8.08, 5.244, 10.878], [9.237, 5.744, 15.018], [0.744, 7.982, 7.604], [3.233, 3.182, 7.813], [9.786, 8.64, 7.515], [1.149, 7.544, 9.142], [7.53, 5.58, 7.836], [8.826, 3.444, 6.621], [0.48, 1.343, 7.66], [0.002, 1.269, 6.101], [3.533, 9.895, 5.251], [2.76, 5.997, 10.758], [3.462, 3.5, 6.213], [7.404, 2.807, 6.15], [4.726, 8.61, 7.214], [8.807, 0.345, 8.662], [3.287, 2.171, 5.307], [4.815, 3.987, 15.608], [3.953, 1.818, 8.362], [0.542, 2.887, 12.398], [2.821, 0.724, 5.854], [1.209, 1.234, 16.913], [9.991, 2.781, 5.694], [5.791, 2.322, 11.158], [9.069, 2.975, 8.163], [8.421, 7.615, 12.995], [6.768, 6.92, 7.414], [9.789, 1.638, 8.72], [0.836, 6.633, 6.674], [0.654, 4.01, 13.506], [7.237, 9.408, 7.168], [5.131, 10.2, 10.858], [10.349, 1.875, 10.181], [1.76, 5.081, 13.008], [3.229, 7.18, 5.6], [1.272, 0.677, 5.34], [8.505, 6.511, 11.816], [6.392, 3.29, 13.498], [6.216, 8.426, 9.423], [7.098, 2.09, 16.142], [8.973, 5.387, 20.052], [6.199, 1.875, 19.718], [10.071, 5.404, 23.7], [2.014, 5.41, 23.739], [7.582, 3.662, 21.931], [2.465, 1.941, 18.327], [0.866, 0.154, 23.32], [7.438, 8.807, 16.257], [10.108, 3.653, 21.743], [2.015, 8.903, 23.739], [6.292, 5.494, 19.852], [4.816, 5.416, 23.681], [10.157, 0.233, 19.664], [3.446, 8.908, 22.205], [10.265, 3.646, 19.616], [2.493, 5.47, 18.52], [3.731, 8.881, 20.029], [4.817, 1.915, 23.683], [0.958, 9.222, 19.419], [10.108, 7.156, 21.743], [4.857, 7.16, 21.722], [8.917, 1.961, 20.072], [6.44, 3.771, 18.085], [8.699, 5.411, 22.227], [9.682, 4.639, 13.894], [8.698, 1.911, 22.227], [0.866, 7.156, 23.322], [7.584, 7.163, 21.932], [6.107, 0.164, 23.315], [4.816, 8.913, 23.679], [2.447, 8.76, 18.139], [0.868, 3.655, 23.322], [2.328, 0.156, 21.921], [4.856, 3.659, 21.726], [3.493, 0.155, 18.113], [1.244, 7.073, 18.219], [3.751, 7.135, 18.098], [6.108, 3.662, 23.314], [8.928, 3.649, 18.101], [6.261, 8.867, 19.701], [7.256, 5.413, 23.744], [3.712, 1.846, 20.07], [2.33, 3.659, 21.924], [10.071, 8.912, 23.699], [7.731, 8.979, 18.323], [3.62, 3.637, 18.257], [2.018, 1.905, 23.739], [8.881, 7.198, 18.225], [6.108, 7.163, 23.311], [3.778, 5.451, 20.096], [1.143, 3.751, 17.895], [5.11, 7.172, 19.599], [7.711, 5.372, 18.389], [0.974, 5.313, 19.904], [3.448, 1.908, 22.207], [7.259, 1.915, 23.749], [7.58, 0.165, 21.933], [5.114, 3.66, 19.623], [7.256, 8.914, 23.745], [3.446, 5.41, 22.207], [5.002, 0.133, 19.542], [2.328, 7.158, 21.92], [8.698, 8.914, 22.226], [8.993, 8.95, 20.09], [1.648, 9.113, 16.362], [0.96, 1.865, 19.652], [4.855, 0.161, 21.726], [10.076, 1.905, 23.696], [10.106, 0.152, 21.74], [10.324, 7.171, 19.614], [7.546, 2.0, 18.184], [8.883, 0.203, 18.102], [6.411, 6.965, 17.739], [3.907, 1.2, 12.57], [5.112, 7.784, 13.492], [6.935, 7.557, 13.785], [5.35, 7.73, 11.747], [6.342, 0.138, 17.882], [4.921, 1.148, 15.037], [8.832, 0.077, 13.471], [5.093, 7.218, 15.312], [2.39, 0.484, 14.436], [7.263, 0.117, 14.066], [6.58, 0.111, 15.815], [10.134, 0.12, 14.688], [7.761, 5.758, 15.808], [1.137, 0.092, 15.582], [4.186, 4.207, 12.149], [5.833, 2.756, 15.09], [6.735, 7.251, 15.927], [1.071, 4.397, 16.264], [9.366, 7.151, 14.253], [3.965, 5.604, 15.241]]}, "structure_after_r2SCAN": {"cell_angstrom": [10.5, 10.5, 29.0], "elements": "Si O O O O O Si O O O O O Si Si O Si O O O Si O O O Si O Si Si Si O O Si Si O Si Si Si O O O Si Si O Si O O Si O O O O O Si O Si O O O O Si O Si O Si O O O O O O O O O O O O O O O Hf Hf O O O O O Hf Hf Hf Hf O O O O O O O Hf O Hf Hf O Hf O Hf Hf O O O O O Hf O O O O O O Hf O O O Hf O O Hf Hf O Hf O O Hf O Hf Hf O Hf O O O O O O Hf Hf O O O Ge O O O O Ge O O O Mg O O Ge O Ge Ge Ge O Mg", "tags": "1101111100111111100001001000011101100010000010000010101010100010111001111112221212212121112122112122222122211121121221121211111222122122111222111111111111111111111111", "positions_angstrom": [[9.673, 2.582, 11.52], [4.319, 9.426, 13.853], [5.498, 1.942, 7.82], [8.827, 9.16, 12.542], [8.803, 1.49, 12.291], [3.616, 8.235, 9.772], [2.641, 6.978, 9.423], [2.323, 5.597, 16.405], [8.62, 5.064, 6.72], [3.021, 6.167, 8.026], [1.11, 3.481, 14.919], [8.934, 3.989, 11.17], [5.012, 8.69, 10.468], [5.675, 3.739, 12.065], [3.719, 6.535, 13.347], [3.79, 0.456, 13.95], [6.513, 4.9, 11.32], [2.45, 4.68, 5.817], [6.457, 4.384, 8.049], [3.416, 8.642, 6.281], [3.221, 0.674, 7.46], [8.168, 5.773, 9.34], [1.993, 8.897, 7.077], [6.089, 3.212, 6.998], [10.102, 5.613, 16.282], [8.752, 9.887, 7.342], [2.376, 6.126, 6.512], [6.188, 8.374, 7.832], [5.011, 3.895, 5.994], [3.652, 1.62, 9.906], [3.081, 5.503, 12.223], [4.62, 1.232, 11.14], [9.232, 0.253, 6.043], [8.025, 5.311, 10.888], [9.135, 5.854, 15.024], [0.744, 7.982, 7.604], [3.233, 3.182, 7.813], [9.786, 8.64, 7.515], [1.14, 7.558, 9.141], [7.53, 5.58, 7.836], [8.826, 3.444, 6.621], [0.48, 1.343, 7.66], [0.002, 1.269, 6.101], [3.533, 9.895, 5.251], [2.731, 6.035, 10.743], [3.462, 3.5, 6.213], [7.404, 2.807, 6.15], [4.726, 8.61, 7.214], [8.807, 0.345, 8.662], [3.287, 2.171, 5.307], [4.616, 4.052, 15.6], [3.953, 1.818, 8.362], [0.449, 2.934, 12.449], [2.821, 0.724, 5.854], [1.174, 1.446, 16.828], [9.991, 2.781, 5.694], [5.756, 2.378, 11.178], [9.069, 2.975, 8.163], [8.324, 7.711, 13.002], [6.768, 6.92, 7.414], [9.789, 1.638, 8.72], [0.836, 6.633, 6.674], [0.564, 4.104, 13.509], [7.237, 9.408, 7.168], [5.124, 10.249, 10.831], [10.311, 1.924, 10.193], [1.672, 5.156, 12.973], [3.229, 7.18, 5.6], [1.272, 0.677, 5.34], [8.408, 6.598, 11.828], [6.293, 3.397, 13.524], [6.207, 8.437, 9.425], [6.923, 2.217, 16.162], [8.834, 5.555, 20.064], [6.056, 2.034, 19.726], [9.94, 5.58, 23.719], [1.882, 5.586, 23.758], [7.45, 3.838, 21.95], [2.335, 2.109, 18.323], [0.734, 0.33, 23.339], [7.299, 8.941, 16.273], [9.977, 3.829, 21.762], [1.884, 9.079, 23.758], [6.155, 5.659, 19.881], [4.684, 5.592, 23.7], [10.007, 0.404, 19.692], [3.315, 9.084, 22.224], [10.125, 3.812, 19.624], [2.344, 5.648, 18.535], [3.59, 9.049, 20.051], [4.686, 2.091, 23.702], [0.811, 9.404, 19.441], [9.976, 7.332, 21.762], [4.725, 7.336, 21.742], [8.776, 2.13, 20.096], [6.291, 3.931, 18.106], [8.568, 5.587, 22.246], [9.597, 4.739, 13.914], [8.567, 2.087, 22.246], [0.735, 7.332, 23.341], [7.453, 7.339, 21.951], [5.975, 0.34, 23.334], [4.684, 9.089, 23.698], [2.303, 8.934, 18.165], [0.736, 3.831, 23.341], [2.196, 0.332, 21.94], [4.724, 3.835, 21.745], [3.355, 0.319, 18.146], [1.097, 7.254, 18.252], [3.607, 7.312, 18.114], [5.977, 3.838, 23.333], [8.784, 3.808, 18.116], [6.124, 9.016, 19.71], [7.124, 5.589, 23.763], [3.573, 2.022, 20.087], [2.199, 3.835, 21.943], [9.94, 9.088, 23.718], [7.593, 9.153, 18.334], [3.481, 3.809, 18.277], [1.886, 2.081, 23.758], [8.738, 7.363, 18.244], [5.977, 7.339, 23.33], [3.634, 5.626, 20.111], [0.998, 3.916, 17.913], [4.97, 7.332, 19.609], [7.564, 5.529, 18.412], [0.833, 5.475, 19.921], [3.316, 2.084, 22.226], [7.127, 2.091, 23.768], [7.449, 0.341, 21.952], [4.967, 3.825, 19.641], [7.124, 9.09, 23.764], [3.315, 5.586, 22.226], [4.861, 0.295, 19.557], [2.196, 7.334, 21.939], [8.567, 9.09, 22.244], [8.842, 9.123, 20.104], [1.52, 9.297, 16.394], [0.812, 2.011, 19.624], [4.723, 0.337, 21.745], [9.944, 2.081, 23.714], [9.975, 0.328, 21.759], [10.173, 7.342, 19.629], [7.393, 2.16, 18.189], [8.746, 0.373, 18.114], [6.268, 7.086, 17.732], [3.851, 1.241, 12.542], [5.014, 7.856, 13.497], [6.848, 7.659, 13.813], [5.304, 7.809, 11.765], [6.196, 0.284, 17.9], [4.764, 1.236, 15.033], [8.712, 0.191, 13.471], [4.991, 7.302, 15.308], [2.244, 0.535, 14.34], [7.146, 0.252, 14.071], [6.446, 0.232, 15.811], [9.982, 0.262, 14.73], [7.658, 5.879, 15.81], [1.027, 0.248, 15.554], [4.118, 4.259, 12.147], [5.667, 2.849, 15.081], [6.631, 7.371, 15.924], [0.961, 4.536, 16.27], [9.277, 7.256, 14.258], [3.835, 5.708, 15.246]]}, "run_times": ["melt and quench of 2 cells with the learned potential PET-MAD, 64 runs (166 atoms): 1,960 to 6,501 s each on 4 vCPUs (AMD EPYC, Intel Xeon).", "r²SCAN relaxation, 128 runs (166 atoms): 92 to 930 s each on 16 vCPUs (AMD EPYC, Intel Xeon).", "HSE06 single point, 4 runs (166 atoms): 463 to 975 s each on 16 vCPUs (AMD EPYC, Intel Xeon)."]}